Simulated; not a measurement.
{"formula": "Rb3Y2TiTe6", "space_group": "C2/m", "property": "Bader charges", "method": {"name": "r²SCAN+rVV10, with Bader's analysis of the density", "program": "our DFT code", "known_error": "In our tests on over 100 crystals, our DFT code's and VASP's mean charges of an element differed by 0.01 e in the median, and by about 0.3 e at most, in perchlorates, where our DFT code's match a calculation with all the electrons."}, "notes": ["A Bader charge is not an oxidation state: in a salt it's usually smaller, and in an alloy it also counts how the atoms share the space.", "Our own script averages the atoms' charges, and gives any maximum of the density on a bond between two like atoms of a non-metal or metalloid to those atoms.", "The values leave out spin–orbit coupling.", "The remaining notes are on the crystal's structure and ground state.", "The ground state leaves out spin–orbit coupling, which may narrow or close its gap.", "Without a U, the gap in r²SCAN+rVV10 of a compound with moments on an open d shell can be several times too narrow.", "r²SCAN+rVV10 can choose the wrong magnetic order, or give one to a crystal that really has none."], "values": {"mean_charges_e": {"Rb": 0.77, "Y": 1.87, "Ti": 1.5, "Te": -1.26}, "mean_basin_volumes_Å3": {"Rb": 29.4, "Y": 16.6, "Ti": 12.8, "Te": 48.0}}, "structure": {"cell": {"a": 7.632, "b": 13.157, "c": 8.788, "beta": 106.86}, "sites": [["Rb", "2a", 0, 0, 0], ["Rb", "4g", 0, 0.3269, 0], ["Y", "4h", 0, 0.1657, 0.5], ["Ti", "2d", 0, 0.5, 0.5], ["Te", "4i", 0.2492, 0, 0.6986], ["Te", "8j", 0.2228, 0.3425, 0.6952]], "relaxed_in": "r²SCAN+rVV10", "starting_structure": "a calculated one from the Alexandria database"}, "ground_state": {"method": "r²SCAN+rVV10", "program": "our DFT code", "energy_above_hull_meV_per_atom": 31, "magnetic_order": "ferromagnetic"}, "run_times": {"this_property": ["Our DFT code, r²SCAN+rVV10 single point with Bader charges (12 atoms, 96 k-points, spin-polarised): 1.7 min on 16 vCPUs (Intel Xeon)."]}}